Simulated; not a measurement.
{"film": "amorphous In–Sc oxide (In:Sc = 5:1)", "defect": "one added H", "series": "Added H atoms in amorphous In–Sc oxide (In:Sc = 5:1), from site to site", "method": "Plane-wave PAW DFT in our DFT code, at the one k-point (¼, ¼, ¼) and at the film's own fixed lattice. r²SCAN found the structures, with the middle of a smooth cutoff at 330 eV in the searches and then at 540 eV. HSE06, DD-PBE0 and HISS are single points at those structures, at 510 eV. DD-PBE0 has 1/ε∞ = 0.246 of exact exchange, by the film's calculated ε∞, and HISS is a double range-separated hybrid. An even number of electrons was relaxed without spin, and then tested for a lower magnetic state in r²SCAN, but in the hybrids only at saddles with a narrow gap. \"HSE06, relaxed\" is no single point, but has each structure converged again in HSE06. At each charge DFT relaxed starting structures about the site, and for a full shell that stayed there a learned potential proposed more. The lowest form at the site was taken, which needn't be the lowest in the cell. Where hops were searched, it then settled, step by step, into any lower minimum that it reaches with its electrons kept, either over less than 0.2 eV or, if that minimum is no hop away, by a way no higher than its lowest hop. Values are for the settled form unless they say otherwise. H was searched throughout one sphere, of radius 3.5 Å about an O, so its forms lie at different places. At +1 it's a hydroxyl. At −1 it was searched as H⁻ on metal, and separately as a hydroxyl beside two electrons that metals trap within 4.2 Å of the H, and a level takes the lower of those in each method unless it says otherwise. That second search mostly began by drawing two metals together as the O between them made way, or by making room for a lone pair on any Sn, Sb or Ge. It had no learned potential, hops or settling, so how fast its form arises is unknown, and charge 0 wasn't started from it. A formation energy has the Fermi level at the conduction edge, counts O from ½O₂ and H from ½H₂ at rest, and has Kumagai and Oba's correction for a charge's images. A level (q/q′) is the Fermi level at which those charges tie. Levels are counted from the same method's conduction edge in the perfect cell, with its atoms at rest, so a negative one is in the gap and a positive one in the band. That edge is at Γ, from a 2×2×2 mesh. Electrons that spread over more than a quarter of the atoms are the band's, and give no value. Atoms' shares and charges, lengths and harmonic wavenumbers are r²SCAN's. A free energy adds the ideal gas and three modes for each atom that comes or goes, and no other change in the film's vibrations or edges. To see whether the glass itself had relaxed, each full shell's form was undone, with any missing O put back in the best of up to 25 holes. A form one hop away wasn't, and may include such a gain. It's the end of one of the lowest few hops, and others may end lower. A metal counts as bonded to O and to H within 2.65 and 2.45 Å for In and 2.7 and 2.5 Å for Sc. A bond to O is broken or made if it passes that by 0.15 Å on both sides. Coordinates are in Å from the O, the vacant site, the H or the middle of two H.", "film's_making": "The film is modelled by 6 cubic and periodic cells of 150 atoms, with no surface and no hydrogen of their own. They're fully oxidised (In at +3, Sc at +3), so no cation dopes them, and they have no carriers. A learned potential cooled each from a melt, at 30 K/ps from 1,900 to 700 K, at no pressure. Its cations began mixed at random, and cells so small can't show whether they would separate. 2 more of this film's cells were dropped for beginning to crystallise. r²SCAN relaxed the cells to zero pressure, though a cube keeps a shear stress, mostly of 1 to 2 GPa, and aged them: it put a vacancy (neutral, and +2) or a proton at each O, or a hydride beside each metal atom, relaxed, undid that and relaxed again, and kept forms that were over 0.04 eV lower with no O–O or metal–metal bond. A wider search can still find lower ones. A sputtered or ALD film isn't made so, and its structure may differ.", "known_errors": "A random sample of defects was repeated, across some tens of amorphous oxides of In or Sn with various other cations. At the same structures, 34 r²SCAN levels differed in VASP by 0.03 eV, and 70 formation energies by 0.05 (root mean squares; 2 and 4% of the gap). From each method's conduction edge, 136 levels lay on average 0.53 eV higher in r²SCAN than in the RPA with G₀W₀'s edge, and 0.38 higher in HSE06 (20 and 14% of G₀W₀'s gap). DD-PBE0's and HISS's differed from the RPA's by 2 and 4% of it (root mean squares), though their gaps are 19 and 23% wider. None of those was a one-electron level, or that of a hydroxyl's own search. At 16 sites in ten oxides with other cations than In, Ga and Zn, about 50% more starts were added to r²SCAN's search for a hydroxyl at −1. Fourteen kept their energy within 0.05 eV. One came out 0.09 eV higher, and one 0.74 lower, which lowers its level by about a third of r²SCAN's gap. The following tests are of the same methods in amorphous In–Ga–Zn oxides. At 34 sites r²SCAN's search was repeated with twice the effort and another seed. Of their 60 forms, 49 kept their energy within 0.05 eV. Seven came out lower, by up to 0.4 eV (about 30% of r²SCAN's gap), and four higher, by up to 0.75. Forms in five compositions were relaxed again in cells eight times as large, in r²SCAN at the lower cutoff and with no new search. Some bare vacancies then gave their electrons to the band, and fell by 0.4 to 1.5 eV (30% of r²SCAN's gap or more), so the small cell can hold forms that a film wouldn't. They were all three neutral ones whose filled level lay within 0.3 eV of the conduction edge, three of 13 from there to 0.7, and seven of nine at +1 within 0.6, but none of 13 deeper forms. With electrons kept at the defect, 39 levels moved by 0.05 eV (root mean square; 4% of that gap), and 81 formation energies by 0.06, but 20 others, in which more than five atoms move over 0.5 Å, by 0.18 (15%). Those tests were made before the hydroxyl was searched at −1. With about twice the starts its energy stayed within 0.05 eV at 17 of 24 sites, fell at six, by up to 0.3 eV (about 25% of r²SCAN's gap), and rose at one, by 0.4. A site then also starts from the whole cell's other minima, which lowered about one in eight, by a median of 0.3 eV and up to 1.2. Others may be missed by as much. In cells eight times as large, 20 forms with two electrons trapped beside one H were relaxed again too. Five of the nine whose filled level lay over r²SCAN's conduction edge or within 0.3 eV of it gave them to the band, but none of 11 deeper ones. With their electrons kept, their levels moved by 0.05 eV (root mean square; 3% of r²SCAN's gap). With the hydroxyl, 13 r²SCAN levels differed in VASP by 0.02 eV (2% of the gap), and 11 lay on average 0.57 eV over the RPA's, HSE06's 0.36 over, DD-PBE0's 0.04 under and HISS's 0.06 over (19, 12, 1 and 2% of G₀W₀'s gap). The correction for images puts its whole charge at the H, which by a model of two point charges lowers its level by about 0.02 eV.", "lab_check": "Nothing that this method gives for defects in this film has been checked against measurements. Against six measured amorphous oxides with Sn or Mg, HSE06's gaps were on average 31% too narrow, and HISS's and DD-PBE0's 12 and 15% off (root mean squares). What follows is of the same method in oxides of In, Ga and Zn alone. We found no measured thermodynamic level or formation energy of this defect in an amorphous film, so those and their trends with composition are unchecked. r²SCAN and HSE06 make H a shallow donor in crystalline ZnO, In₂O₃ and β-Ga₂O₃, as H or muonium is observed to be, while DD-PBE0 and HISS put its (+1/−1) level 0.3 eV under β-Ga₂O₃'s conduction edge. In dense amorphous InGaZnO₄ each method makes the lowest H⁺ stabler than the lowest H⁻ up to the conduction edge, in all eight cells, and in HSE06 no neutral atom was stable at any of 58 sites, as measured carriers and muons imply. A hydroxyl beside two trapped electrons, which was searched after that check, is stabler than the cell's lowest H⁺ at the edge in one of them in DD-PBE0 and HISS, and in none in r²SCAN or HSE06. With no bar set, H⁻'s filled level there (at the 50 or so sites where it stood out from the valence band) was on average 27% shallower in HSE06 than a measured state that grows with H but may be OH's, and 3 to 6% deeper in HISS and DD-PBE0. Five of hydrogen's harmonic wavenumbers in crystalline ZnO and In₂O₃ were 5.3% from measured ones in r²SCAN (root mean square, with the stretches' anharmonicity taken out), which just misses our bar of 5%. HSE06's gap of amorphous InGaZnO₄ is 21% under measured ones, and DD-PBE0's and HISS's are 8 to 9% over.", "cell": {"atoms": "In50 Sc10 O90", "side_Å": 12.52, "film's_density_g/cm³": 6.45}, "site": "cell 4, site 95, an O that was chosen at random, apart from its cell's others", "cell's_gap_eV": {"r²SCAN": 1.44, "HSE06": 2.35, "DD-PBE0": 3.01, "HISS": 3.24, "HSE06, relaxed": 2.47}, "calculated_static_permittivity_in_the_correction": 18.0, "charges": [{"charge": "+1", "starting_structures": "56, of which 15 went to another place or bonding", "hydrogen_is": "a hydroxyl", "hydrogen": [{"nearest_O_Å": 0.98, "next_O_Å": 1.92, "between_those_O_Å": 2.86, "nearest_O's_metals": "Sc at 2.13 Å (6 O), Sc at 2.14 Å (6 O), In at 2.39 Å (6 O)", "Bader_charge_e": 0.59}], "from_the_chosen_site_Å": 3.22, "film's_change": {"furthest_move": "In by 0.41 Å"}, "atoms_within_3.5_Å_xyz": "H 0.00 0.00 0.00; O 0.37 -0.65 -0.63; O -0.96 0.74 1.48; O 0.76 2.31 -0.24; In 1.89 1.13 1.13; Sc -1.27 -0.81 -2.00; O -1.61 1.14 -1.56; Sc 1.11 -2.25 0.57; O 1.81 -0.86 1.79; O -0.92 -2.34 1.06; In -2.33 -0.77 1.19; In -1.57 2.34 0.25; In 2.12 -0.37 -2.23; O 0.29 0.08 -3.16; O -2.92 -1.45 -0.74; In 0.29 2.28 -2.45; O 3.28 0.56 -0.56", "H's_wavenumbers_cm⁻¹": [3413, 1062, 688], "formation_energy_eV": {"r²SCAN": -0.82, "HSE06": -0.76, "DD-PBE0": -0.46, "HISS": -0.53, "HSE06, relaxed": -0.7}, "of_which_the_images'_correction_in_r²SCAN_eV": 0.07}, {"charge": "0", "searched_without": "any start from the hydroxyl beside trapped electrons, which with one electron may be a form too, and the lowest", "starting_structures": "2, of which 2 gave electrons to the conduction band", "no_form": "r²SCAN found none here, and the hybrids weren't tried."}, {"charge": "−1", "searched_as": "H⁻ on metal", "starting_structures": "45, of which 7 went to another place or bonding and 8 gave electrons to the conduction band", "hydrogen_is": "H on metal", "hydrogen": [{"nearest_O_Å": 2.446, "its_metals": "In at 1.80 Å (5 O), In at 2.11 Å (6 O)", "Bader_charge_e": -0.4}], "from_the_chosen_site_Å": 3.5, "film's_change": {"furthest_move": "O by 0.73 Å", "move_over_0.5_Å": "2 O", "bonds_broken": "1 In–O", "bonds_made": "1 In–O"}, "atoms_within_3.5_Å_xyz": "H 0.00 0.00 0.00; In -0.91 0.13 -1.54; In -0.44 -0.93 1.85; O -2.07 -1.25 0.37; O 1.99 -0.33 -1.52; O 0.64 0.98 2.31; O -0.48 2.37 -1.24; O 1.72 -1.62 1.58; O -0.83 -1.93 -2.23; In 2.37 -2.06 -0.36; O -0.41 -3.16 1.32; In -1.49 -3.10 -0.53", "H's_wavenumbers_cm⁻¹": [1494, 898, 560], "highest_filled_Kohn–Sham_level_with_over_8%_on_H,_where_near_or_over_the_valence_edge_eV": {"r²SCAN": -1.2, "HSE06": -1.97, "DD-PBE0": -2.62, "HISS": -2.71, "HSE06, relaxed": -2.03}, "formation_energy_eV": {"r²SCAN": 1.42, "HSE06": 1.33, "DD-PBE0": 1.03, "HISS": 1.02, "HSE06, relaxed": 1.28}, "of_which_the_images'_correction_in_r²SCAN_eV": 0.08, "to_add_for_a_free_energy_eV": {"for its H, against 0.05 bar of H₂": {"100 °C": 0.3}}}, {"charge": "−1", "searched_as": "a hydroxyl beside two trapped electrons", "starting_structures": "87, of which 40 gave electrons to the conduction band, 25 went to another place or bonding and 5 trapped their charge elsewhere in the film", "hydrogen_is": "a hydroxyl", "hydrogen": [{"nearest_O_Å": 0.977, "next_O_Å": 1.97, "between_those_O_Å": 2.89, "nearest_O's_metals": "Sc at 2.17 Å (6 O), Sc at 2.17 Å (6 O), In at 2.32 Å (6 O)", "Bader_charge_e": 0.59}], "trapped_electrons": {"of_the_highest_filled_level": "In with 4 O has 21% (and gains 0.66 e), In with 4 O has 14% (and gains 0.42 e)", "closest_of_those_metals": "In–In at 2.90 Å, against 3.83 in the perfect film"}, "from_the_chosen_site_Å": 2.83, "film's_change": {"furthest_move": "In by 1.09 Å", "move_over_0.5_Å": "1 In and 5 O", "bonds_broken": "4 In–O", "bonds_made": "3 In–O"}, "atoms_within_3.5_Å_xyz": "H 0.00 0.00 0.00; O 0.15 -0.94 -0.21; O 0.50 1.86 0.41; O -2.08 0.55 -0.88; In 1.71 0.71 1.61; Sc -1.53 -1.25 -1.54; O -1.48 0.49 2.13; In 1.75 -0.71 -1.87; In -1.77 1.96 0.64; O -0.08 -0.70 -2.80; Sc 0.91 -2.60 0.96; O 2.99 0.24 -0.24; O 1.62 -1.27 2.21; In -2.49 -1.17 1.57; O -1.09 -2.70 1.50", "H's_wavenumbers_cm⁻¹": [3476, 955, 741], "trapped_electrons'_Kohn–Sham_level_eV": {"r²SCAN": -0.2, "HSE06": -0.64, "DD-PBE0": -1.26, "HISS": -1.01}, "formation_energy_eV": {"r²SCAN": 1.16, "HSE06": 0.93, "DD-PBE0": 0.64, "HISS": 0.74}, "of_which_the_images'_correction_in_r²SCAN_eV": 0.03, "relaxed_at_+1,_in_r²SCAN_at_the_lower_cutoff": {"over_the_form_given_at_+1_eV": 0.0, "film's_furthest_atom_from_its_first_place_Å": 0.45}}], "level_(+1/−1)_from_the_conduction_edge_eV": {"r²SCAN": 0.99, "HSE06": 0.85, "DD-PBE0": 0.55, "HISS": 0.63}, "that_level_with_each_form_at_−1_eV": {"searched as H⁻ on metal": {"r²SCAN": 1.12, "HSE06": 1.04, "DD-PBE0": 0.75, "HISS": 0.78, "HSE06, relaxed": 0.99}, "searched as a hydroxyl beside two trapped electrons": {"r²SCAN": 0.99, "HSE06": 0.85, "DD-PBE0": 0.55, "HISS": 0.63}}, "stable_charge_at_the_conduction_edge,_before_any_hop": {"r²SCAN": "+1", "HSE06": "+1", "DD-PBE0": "+1", "HISS": "+1"}, "those_methods_agree_on_it": true, "notes": ["In the second form at −1, in r²SCAN, the highest filled level lies over the conduction edge or within 0.3 eV of it, so in a larger cell the band may take its electrons.", "In the second form at −1, relaxing in HSE06 led to another structure, with a move of 1.2 Å, so that has no value."], "note_on_the_runs": "A run of rough relaxations has up to four, with the time of all and the steps of the longest.", "run_times": ["rough r²SCAN relaxations of a search, in our DFT code, 57 runs (150 to 151 atoms): 68 to 2,167 s each on 4 vCPUs (AMD EPYC, Intel Xeon).", "relaxations with a learned potential, and not DFT, 2 runs (151 atoms): 4 to 7 s each on one shared H100.", "r²SCAN relaxation and single point, in our DFT code, 4 runs (150 to 151 atoms): 219 to 315 s each on 8 vCPUs (AMD EPYC, AMD EPYC 9755, Intel Xeon).", "single points in HSE06, DD-PBE0, HISS, with the search for lower states, in our DFT code, 4 runs (150 to 151 atoms): 39 to 50 s each on one H100.", "HSE06 relaxation and single point, in our DFT code, 3 runs (151 atoms): 22 to 31 s each on one H100.", "r²SCAN force constants by finite differences, in our DFT code, 3 runs (151 atoms): 177 to 409 s each on 8 vCPUs (AMD EPYC, AMD EPYC 9755).", "the molecule H₂ in each method, in our DFT code (2 atoms): 141 s on 8 vCPUs (AMD EPYC).", "HSE06 relaxation and single point, in our DFT code (150 atoms): 766 s on 16 vCPUs (Intel Xeon).", "single points in r²SCAN, HSE06, DD-PBE0, HISS, with the search for lower states, in our DFT code (150 atoms): 118 s on one H100.", "single points in HSE06, with the search for lower states, in our DFT code (150 atoms): 33 s on one H100."]}